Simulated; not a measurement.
{"material": "amorphous Hf₇₁Ti₂₉ oxide", "family": "amorphous high-κ oxides", "design": {"base": "Hf", "second": "Ti", "second_percent": 29, "third": null, "third_percent": 0, "fourth": null, "fourth_percent": 0, "nitrogen": 0}, "nominal_atomic_percent": {"Hf": 23.67, "O": 66.67, "Ti": 9.67}, "method": "One cell of this glass, which learned potentials quenched from the melt and DFT then relaxed. One cell's values scatter about the glass's. Springs kept the hot anions from pairing. So fast a quench leaves more disorder than a real glass has, and the composition may really crystallise or unmix. VASP then calculated the cells in r²SCAN+rVV10 at one k-point, without spin. A cell counts as relaxed if no force is over 0.15 eV/Å. A learned potential proposes how the ions follow a strain or a field, and directions in which it slides are pinned. That can leave one cell's modulus a fifth too high. The moduli are Voigt's averages, an upper bound. Neighbours are counted within 1.32 times the cation's usual distance to its three nearest anions, and their means are over the cations. The mean bond length averages each kind of bond's median. The formation energy is from the elements' crystals and molecules, whose runs had their own cutoff and k-meshes, with no correction. The electrons' responses are plain r²SCAN's. The spectrum is of independent electrons on a finer mesh, with the empty bands raised by HSE06's shift. Tauc's line is fitted where α is 30,000 to 200,000 per cm, and no gap is given where it ends well below the cells' lowest transitions. The index is at 633 nm, from ε∞ in a finite field, with that spectrum's dispersion.", "check_against_measurements": {"summary": "Against measurements on dense films and bulk glasses of oxides and oxynitrides, this method's mean error, and its root-mean-square error in a change, were: density 1% low and 5% (45 cases); Young's modulus 18% low and 21% (29 cases); index 1% high and 3% (34 cases); dielectric constant κ 3% low and 37% (76 cases); Tauc gap 13% low and 23% (31 cases, and 1 with no value). Over amorphous materials of all sorts, they were 1% high and 2% for 50 bond lengths, and 1% high and 13% for 53 coordination numbers. No formation energy or thermal conductivity was compared.", "properties": {"density": {"bar": "met", "least_change_taken_as_resolved": "12%"}, "Young's modulus": {"bar": "missed, with an error in a change of 21% (23% among films), against a bar of 11% and 64% for predicting no change", "least_change_taken_as_resolved": "26%"}, "refractive index": {"bar": "missed, with an error in a change of 4.1% among films, against a bar of 3.5% and 19% for predicting no change", "least_change_taken_as_resolved": "7%"}, "dielectric constant κ": {"bar": "missed, with an error in a change of 37% (45% among films), against a bar of 15% and 90% for predicting no change", "least_change_taken_as_resolved": "57%"}, "Tauc gap": {"bar": "missed, with an error in a change of 23%, against a bar of 9% and 39% for predicting no change", "least_change_taken_as_resolved": "26%"}, "mean bond length": {"bar": "missed, with an error in a change of 2.7% among films, against a bar of 2% and 22% for predicting no change", "least_change_taken_as_resolved": "4%"}, "mean coordination number": {"bar": "missed, with an error in a change of 13% (15% among films), against a bar of 10% and 69% for predicting no change", "least_change_taken_as_resolved": "17%"}}}, "atoms_in_the_cell": {"Hf": 24, "O": 68, "Ti": 10}, "density_g_per_cm3": 7.936, "youngs_modulus_gpa": 137.02, "mean_coordination": 6.206, "mean_bond_length_angstrom": 2.055, "formation_energy_ev_per_atom": -3.625, "static_dielectric_constant": 21.735, "refractive_index": 2.174, "tauc_gap_ev": 4.244, "bulk_modulus_gpa": 113.491, "shear_modulus_gpa": 52.75, "electronic_dielectric_constant": 4.549, "hse06_gap_between_levels_at_gamma_ev": 4.202, "failures": [], "structure_from_the_learned_potential": {"cubic_cell_side_angstrom": 10.718, "positions_angstrom": {"Hf": [[3.951, 3.703, 4.282], [10.267, 0.376, 4.694], [8.884, 3.722, 4.429], [4.78, 3.013, 10.065], [3.938, 5.095, 7.152], [1.085, 6.452, 7.413], [9.573, 2.542, 1.088], [9.599, 4.603, 8.919], [0.635, 8.074, 10.184], [1.184, 5.289, 3.458], [1.928, 4.769, 10.422], [2.816, 7.635, 4.766], [7.275, 7.591, 9.956], [8.97, 1.465, 7.608], [2.941, 0.271, 5.054], [0.482, 8.923, 2.425], [5.535, 5.563, 1.204], [6.893, 4.835, 7.224], [9.514, 7.185, 5.12], [3.694, 8.112, 0.489], [9.331, 5.751, 1.507], [5.958, 8.296, 6.379], [6.56, 2.628, 2.173], [1.145, 1.552, 9.547]], "O": [[5.371, 7.054, 10.396], [5.628, 6.424, 7.103], [9.573, 1.54, 9.901], [5.271, 4.216, 8.455], [0.111, 6.169, 9.408], [0.464, 3.563, 9.682], [9.944, 7.478, 7.084], [2.237, 6.781, 10.708], [8.424, 3.852, 2.433], [0.827, 6.594, 5.34], [7.016, 8.51, 8.167], [4.82, 9.555, 1.478], [9.601, 10.13, 1.579], [9.689, 5.883, 3.502], [7.09, 8.679, 2.851], [9.07, 4.284, 0.125], [10.311, 1.977, 3.06], [7.04, 1.015, 6.598], [9.674, 10.377, 6.56], [6.374, 3.841, 0.468], [5.291, 4.194, 2.853], [10.174, 8.861, 4.245], [10.206, 7.553, 1.177], [3.597, 1.594, 3.564], [6.144, 0.619, 2.891], [8.321, 10.57, 8.621], [5.231, 4.184, 5.803], [8.18, 5.205, 5.621], [2.8, 2.756, 9.871], [0.783, 2.04, 0.896], [5.348, 1.445, 8.916], [2.155, 3.478, 3.043], [7.946, 1.38, 1.265], [3.896, 4.714, 0.384], [4.647, 7.142, 2.226], [0.197, 3.997, 4.722], [2.345, 9.286, 5.971], [2.611, 0.706, 1.356], [0.241, 1.998, 7.718], [1.41, 8.266, 8.321], [4.698, 9.665, 7.275], [4.27, 1.405, 6.067], [3.09, 5.531, 4.221], [9.407, 2.12, 5.637], [1.298, 1.437, 5.362], [7.519, 9.438, 0.289], [7.885, 5.888, 8.734], [1.176, 10.656, 3.436], [0.048, 4.635, 7.205], [8.411, 0.084, 3.909], [2.445, 5.217, 8.506], [3.011, 6.839, 6.661], [1.81, 8.989, 0.951], [0.596, 4.979, 1.503], [3.652, 9.077, 9.54], [4.99, 1.832, 1.042], [1.618, 7.37, 3.11], [0.318, 10.226, 9.939], [9.303, 8.444, 9.451], [7.1, 2.58, 4.227], [7.928, 8.268, 5.873], [3.591, 9.549, 3.682], [8.214, 3.358, 7.929], [2.593, 3.746, 6.161], [5.916, 9.881, 4.962], [7.495, 6.418, 0.985], [2.361, 0.414, 8.257], [4.878, 7.569, 4.766]], "Ti": [[5.299, 8.651, 3.229], [7.746, 10.169, 2.008], [5.346, 0.716, 7.337], [6.919, 0.694, 4.675], [0.865, 3.134, 6.26], [4.196, 0.5, 2.036], [2.842, 9.471, 7.991], [1.523, 1.754, 2.56], [9.218, 10.356, 10.262], [8.812, 8.944, 7.552]]}}, "structure_relaxed_by_dft": {"cubic_cell_side_angstrom": 10.697, "positions_angstrom": {"Hf": [[3.962, 3.677, 4.276], [10.267, 0.354, 4.717], [8.911, 3.698, 4.389], [4.749, 3.02, 10.05], [3.933, 5.097, 7.138], [1.088, 6.44, 7.393], [9.613, 2.637, 1.0], [9.55, 4.626, 8.884], [0.602, 8.06, 10.167], [1.186, 5.273, 3.45], [1.895, 4.763, 10.395], [2.824, 7.61, 4.741], [7.223, 7.581, 9.944], [8.954, 1.46, 7.602], [2.972, 0.259, 5.071], [0.481, 8.907, 2.429], [5.5, 5.553, 1.214], [6.872, 4.814, 7.186], [9.493, 7.149, 5.125], [3.661, 8.103, 0.501], [9.276, 5.756, 1.519], [5.952, 8.279, 6.358], [6.594, 2.639, 2.138], [1.14, 1.522, 9.526]], "O": [[5.326, 7.033, 10.376], [5.621, 6.416, 7.079], [9.521, 1.543, 9.843], [5.254, 4.206, 8.435], [0.118, 6.148, 9.387], [0.365, 3.523, 9.784], [9.92, 7.449, 7.083], [2.207, 6.768, 0.01], [8.423, 3.867, 2.402], [0.826, 6.568, 5.32], [6.982, 8.507, 8.149], [4.811, 9.535, 1.483], [9.591, 10.08, 1.569], [9.674, 5.85, 3.51], [7.084, 8.674, 2.833], [8.971, 4.36, 0.092], [10.299, 2.033, 3.053], [7.039, 1.011, 6.584], [9.667, 10.35, 6.564], [6.35, 3.857, 0.45], [5.302, 4.184, 2.853], [10.16, 8.834, 4.244], [10.195, 7.526, 1.193], [3.655, 1.582, 3.597], [6.185, 0.624, 2.856], [8.288, 10.536, 8.598], [5.243, 4.178, 5.791], [8.201, 5.181, 5.61], [2.758, 2.756, 9.835], [0.76, 1.907, 0.887], [5.34, 1.44, 8.927], [2.171, 3.456, 3.027], [8.009, 1.413, 1.253], [3.855, 4.7, 0.398], [4.597, 7.127, 2.229], [0.232, 3.987, 4.727], [2.305, 9.259, 5.942], [2.643, 0.72, 1.377], [0.253, 2.002, 7.717], [1.399, 8.246, 8.314], [4.67, 9.654, 7.204], [4.264, 1.426, 6.102], [3.087, 5.508, 4.227], [9.425, 2.112, 5.635], [1.326, 1.422, 5.359], [7.479, 9.455, 0.279], [7.854, 5.9, 8.702], [1.177, 10.642, 3.426], [0.072, 4.613, 7.214], [8.416, 0.095, 3.911], [2.43, 5.196, 8.485], [3.008, 6.846, 6.655], [1.786, 9.003, 0.928], [0.537, 4.901, 1.5], [3.671, 9.038, 9.503], [5.006, 1.841, 1.033], [1.622, 7.341, 3.085], [0.284, 10.211, 9.895], [9.253, 8.416, 9.456], [7.123, 2.577, 4.202], [7.916, 8.253, 5.857], [3.579, 9.509, 3.684], [8.194, 3.354, 7.894], [2.603, 3.74, 6.148], [5.9, 9.87, 4.924], [7.447, 6.445, 1.001], [2.36, 0.391, 8.249], [4.886, 7.54, 4.752]], "Ti": [[5.294, 8.631, 3.22], [7.744, 10.169, 2.0], [5.349, 0.715, 7.345], [6.919, 0.703, 4.664], [0.878, 3.121, 6.261], [4.224, 0.515, 2.039], [2.835, 9.427, 7.973], [1.498, 1.744, 2.565], [9.172, 10.368, 10.249], [8.786, 8.912, 7.553]]}}, "run_times": ["melt and quench on the learned potential PET-MAD-S 1.6 (with VASP's single points, to correct its pressure), 6 runs (99 to 102 atoms): 4,263 to 7,951 s each on 4 vCPUs (AMD EPYC, Intel Xeon).", "r²SCAN+rVV10 relaxation in VASP, 6 runs (99 to 102 atoms): 365 to 3,371 s each on 16 vCPUs (AMD EPYC, Intel Xeon).", "r²SCAN response to a field in VASP, 4 runs (99 to 102 atoms): 897 to 2,485 s each on 16 vCPUs (AMD EPYC, Intel Xeon).", "r²SCAN+rVV10 force constants in VASP, 4 runs (99 to 102 atoms): 770 to 1,107 s each on 16 vCPUs (AMD EPYC).", "r²SCAN+rVV10 elastic constants in VASP, 6 runs (99 to 102 atoms): 1,249 to 4,727 s each on 16 vCPUs (AMD EPYC, Intel Xeon).", "HSE06 levels in VASP, 4 runs (99 to 102 atoms): 245 to 308 s each on 16 vCPUs (AMD EPYC).", "r²SCAN optical spectrum in VASP, 4 runs (99 to 102 atoms): 593 to 1,023 s each on 16 vCPUs (AMD EPYC, Intel Xeon)."]}